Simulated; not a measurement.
{"formula": "LaAlO3", "space_group": "Pm-3m", "property": "barrier to an ion's migration", "of": {"ion": "La", "charge": 3, "mechanism": "vacancy", "path": "the easiest"}, "method": {"name": "HSE06 in a supercell, on paths from nudged elastic bands in the learned potential PET-MAD", "program": "The DFT code, with UPET 0.3.1 and ASE 3.30 for the paths", "known_error": "In our tests on 21 barriers of charged defects in insulators, nearly all of them vacancies, HSE06 missed the measured one by 0.16 eV on average and was too low in 17, where r²SCAN missed by 0.13 eV; none of those had a charge of over 2, for which supercells err more; the highest of those barriers is about 2.7 eV."}, "notes": ["The barrier is the least energy, above the lowest form of one isolated vacancy, at which the hops that were found join into an endless path. The energy to make the vacancy, its binding to other defects, and zero-point motion are left out.", "The supercell has 80 atoms and repeats every 10.7 Å, with the crystal's lattice held. The vacancy is made by removing La³⁺, against a uniform background charge, so no polaron goes with it. A real vacancy may take a lower charge than that. The lattice is r²SCAN's, and HSE06's own could give another barrier. The potential has no notion of charge, so its own energies may be those of another charge.", "The potential's own values and the size corrections come from structures that the learned potential PET-MAD relaxed and DFT didn't. The potential was trained on r²SCAN, and has no notion of charge.", "Each energy has its own size correction, for the strain between the defect and its periodic copies, which the potential finds in a cell of 320 atoms. By a sum over point charges, the charge's interaction with its copies makes the barrier too high by about 2.0 eV divided by the static permittivity, which wasn't calculated.", "HSE06 samples the supercell's whole zone with one special k-point.", "Fixed settings of the search for hops, unless a run says otherwise: BFGS relaxes the defect's forms to 0.015 eV/Å or for 150 steps, whichever comes first. A band starts with 5 to 9 images between its ends, and has springs of 1 eV/Å² and the improved tangent. FIRE moves it to 0.3 eV/Å or for 25 steps, and then, with its top image climbing and looser limits for the others, to 0.04 eV/Å or for 80 steps. A band that passes a resting place is split there. A top image that hasn't settled is then moved on its own, by BFGS. A hop is given up if its ends relax to other places, if over 0.12 eV/Å is left on its top image, or if an atom jumps over 2.2 Å between images. In a larger cell BFGS relaxes each form and saddle to 0.01 eV/Å or for 110 steps, with a saddle kept from moving along its band. Any band still running 120 minutes into the search is stopped, and so is any relaxation at 180 minutes.", "Fixed settings of DFT's correction of a hop: it takes up to 10 quasi-Newton steps, which start from the potential's force constants and move no atom over 0.2 Å. They end once the next is predicted to change the energy by under 0.02 eV, or 0.06 after the last that is allowed, and that change is added. A saddle whose first forces reach 0.15 eV/Å (rms) is also tested by a step off it, if any step is left. HSE06 takes its own such steps after the semilocal functional's, from that one's geometry and force constants wherever it has settled the cell.", "The remaining notes are on the crystal's structure and ground state.", "A measured crystal that otherwise matches it is reported with a distortion to a lower symmetry, which the calculated one lacks.", "The gap in r²SCAN is typically 20 to 30% too narrow, by our tests."], "caution": "Some of these results are doubtful; see the notes after them.", "structure": {"cell": {"a": 3.787}, "sites": [["La", "1a", 0, 0, 0], ["Al", "1b", 0.5, 0.5, 0.5], ["O", "3c", 0, 0.5, 0.5]], "relaxed_in": "r²SCAN", "starting_structure": "a calculated one from the Materials Project"}, "values": {"barrier_eV": 4.7, "path_crosses_the_crystal": "in all three directions", "hops_calculated_in_DFT": [{"between": "two La sites", "length_Å": 3.79, "direction": "along ⟨100⟩", "saddle_above_the_lowest_form_eV": 4.7}], "neighbours_of_the_moving_ion": {"at_the_limiting_saddle": "4 O at 2.20 Å and 4 Al at 2.89 Å", "nearest_other_atom_there": "O at 3.11 Å", "nearest_O_there_had_they_not_moved": "1.89 Å", "nearest_O_when_it_is_on_its_lattice_site": "12 at 2.68 Å"}, "size_correction_in_the_barrier_eV": -0.19, "by_the_learned_potential_alone": {"barrier_eV": 4.68, "energies_along_the_limiting_hop_without_size_correction_eV": [0.01, 0.29, 1.69, 3.74, 4.88, 3.63, 1.58, 0.26, 0.02], "limiting_hop_bows_by_Å": 0.0}}, "ground_state": {"method": "r²SCAN", "program": "dft", "energy_above_hull_meV_per_atom": 0, "magnetic_order": "none"}, "notes_on_the_results": {"notes": ["In PET-MAD the perfect supercell is slightly unstable: relaxed from small random shifts, its atoms end up to 0.13 Å from their sites, and its energy falls by 0.9 meV per atom, or 0.07 eV in all. The hops are those of the distorted supercell, with one of each kind standing for the rest.", "For comparison, r²SCAN by the DFT code puts the limiting saddle 4.93 eV above the same form of the vacancy, with the same correction for the cell's size, where HSE06 has 4.70. The semilocal functional's forces were already small for the vacancy, which it left as the potential had relaxed it.", "On the vacancy as the potential had relaxed it, HSE06 found forces of 0.05 eV/Å (rms), and took 1 step, which moved atoms by up to 0.05 Å. On the saddle as r²SCAN had relaxed it, HSE06 found forces of 0.05 eV/Å (rms), and took 1 step, which moved atoms by up to 0.05 Å.", "The potential's own barrier is rough, as any over 3 eV is, since a potential learns few cells that are so squeezed.", "In the supercell the potential has 4.88 eV for the saddle that limits its own easiest path, and on the same structures, with no atom moved, a second potential, PET-OMat, has 4.72 eV.", "The search follows a limited number of forms and hops, and can miss a lower path. Of 2 candidate hops, 1 was followed to a saddle."]}, "run_times": {"this_property": ["HSE06 single point, 5 runs: from 5 s (5 atoms, 54 k-points) to 40 s (79 atoms, 1 k-point, charged cell) on 16 vCPUs (AMD EPYC), summing to 2.4 min.", "r²SCAN single point, 4 runs: from 4 s (5 atoms, 54 k-points) to 20 s (79 atoms, 1 k-point, charged cell) on 4 vCPUs (AMD EPYC), summing to 61 s.", "The learned potential PET-MAD, relaxations and nudged elastic bands for a vacancy's hops (79 atoms, at least 1 path, minima and saddles relaxed again with 319 atoms): 3.4 min on 16 vCPUs (AMD EPYC).", "The learned potential PET-MAD, finite-difference Hessian to precondition DFT's steps, 2 runs (79 atoms): 2.3 min each on 4 vCPUs (AMD EPYC).", "Together these used 1.9 vCPU-hours."]}}